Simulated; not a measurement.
{"formula": "MnIrO4", "space_group": "Pnc2", "property": "band gap", "method": {"name": "HSE06, without phonons or spin–orbit coupling", "program": "dft", "known_error": "In our tests on 44 magnetic insulators of 3d metals, HSE06 missed the measured gap, mostly an edge of absorption, by 0.7 eV on average, and was usually too wide."}, "notes": ["The least direct gap is taken within one spin.", "HSE06's band edges were sought on its k-mesh, at points where the ground state's bands lie at or near their edges, and where its own levels pointed to a narrower gap. So a place that symmetry doesn't fix is usually taken from those bands, and is only rough.", "HSE06 with spin–orbit coupling isn't set up here for magnets.", "Spin–orbit coupling, which is left out, may change this gap.", "An atomic sphere holds only a third to three quarters of a 4d or 5d ion's spin.", "Coordinates of k are in the reciprocal axes of the conventional cell.", "The remaining notes are on the crystal's structure and ground state.", "The magnetic orders were compared without spin–orbit coupling, which is strong on Ir, and can change which is lowest.", "r²SCAN+U can choose the wrong magnetic order, or give one to a crystal that really has none."], "caution": "Some of these results are doubtful; see the notes after them.", "structure": {"cell": {"a": 4.999, "b": 4.339, "c": 5.522}, "sites": [["Mn", "2a", 0, 0, 0], ["Ir", "2b", 0.5, 0, 0.2895], ["O", "4c", 0.1656, 0.242, 0.2578], ["O", "4c", 0.3229, 0.7359, 0.5312]], "relaxed_in": "r²SCAN+U (U = 1.7 eV on Mn)", "starting_structure": "a calculated one from the Alexandria database"}, "values": {"band_gap_eV": 0.19, "gap_type": "indirect", "valence_top_at": "near k = (0.31, 0.14, 0.5)", "conduction_bottom_at": "Γ", "least_direct_gap_eV": 0.57, "least_direct_gap_at": "zone-boundary point k = (0.5, 0, 0)", "band_gap_with_spin_orbit_eV": null, "sizes_of_the_largest_moments_within_atomic_spheres_μB": {"Mn": 2.84, "Ir": 0.51, "O": 0.14}}, "ground_state": {"method": "r²SCAN+U", "program": "dft", "energy_above_hull_meV_per_atom": 59, "band_gap_eV": 0.0, "band_gap_with_spin_orbit_eV": 0.0, "magnetic_order": "ferrimagnetic"}, "notes_on_the_results": {"notes": ["Both edges belong to the majority spin.", "HSE06 can hold up moments and open a false gap in a compound of a 4d or 5d metal that is really a metal, as many ruthenates and molybdates are.", "The remaining notes are on the crystal's structure and ground state.", "Another structure of this formula, one built by analogy with a form of CrIrO₄, in space group Cmmm, lies 48 meV per atom below the crystal.", "The crystal comes out as a metal with its U, which suits insulators: a U favours moments, and an order of charges or orbitals that would open a gap can be missed.", "Spin–orbit coupling takes the ground state's density of states at the Fermi level from 0.19 to 0.36 per eV per atom."]}, "run_times": {"this_property": ["HSE06 single point with band energies, 3 runs (12 atoms, 128 k-points, spin-polarised): from 36 s (bands at 4 k-points) to 83 s (bands at 8 k-points) on 16 vCPUs, summing to 3.1 min.", "PBEsol+U single point, 6 runs (12 atoms, 24 k-points, spin-polarised): 9 to 14 s each on 4 vCPUs (Intel Xeon), summing to 66 s.", "PBEsol+U search for the lowest filling of the orbitals (12 atoms, 24 k-points, spin-polarised, light settings): 19 s on 4 vCPUs (Intel Xeon).", "Together these used 56 vCPU-minutes."]}}